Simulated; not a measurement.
{"formula": "CdSnSb2", "space_group": "I-42d", "property": "Seebeck coefficient against doping and temperature", "of": {"carriers": "holes"}, "method": {"name": "Boltzmann equation at a constant relaxation time, on HSE06's bands with spin–orbit coupling, as our own script fitted them to its levels and r²SCAN's", "program": "The DFT code and BoltzTraP2 26.3.1", "known_error": "In our tests on five undoped semimetals at 300 K, it had the wrong sign in two, and missed the measured coefficients by 8 to 79 μV/K, while it gave another, Fe₂VAl, a false gap of about 1 eV. In later tests with the DFT code on ScAs and WSi₂, whose bands overlap by over 1 eV, it had the right signs, and missed their small coefficients by up to 7 μV/K. In our tests on 16 doped crystals with gaps under 1 eV in r²SCAN, it missed 66 measured coefficients by 20 μV/K in the median, and nine in ten by under 70."}, "notes": ["BoltzTraP2 interpolated the bands from 150 k-points that symmetry leaves distinct, and misses further points near the edges by about 3 meV.", "The undoped values hang on the gap, and the coefficient above all on the assumption that electrons and holes have the same relaxation time.", "Each mass is that of one parabolic band with as many holes and the same conductivity or Seebeck coefficient. Those are of the holes alone, and count the undoped crystal's own among them.", "The values without an axis are for grains of all orientations side by side.", "While one sign of carrier conducts, the coefficient depends on how the relaxation time changes with energy, and not on its length. The second set of values has scattering in proportion to the density of states, which in doped crystals missed measurements by more, nearly always falling short, and sometimes had the wrong sign.", "Doping only moves the Fermi level in the static crystal's bands, which is crude at 10²¹ per cm³. Phonon drag and polarons are left out, and whether the crystal can be so doped or so heated isn't calculated."], "caution": "Some of these results are doubtful; see the notes after them.", "values": {"seebeck_coefficient_microvolt_per_K": null}, "structure": {"cell": {"a": 6.531, "c": 12.904}, "sites": [["Cd", "4a", 0, 0, 0], ["Sn", "4b", 0, 0, 0.5], ["Sb", "8d", 0.2481, 0.25, 0.125]], "relaxed_in": "r²SCAN+rVV10", "starting_structure": "a calculated one from the Materials Project"}, "ground_state": {"method": "r²SCAN+rVV10", "program": "dft", "energy_above_hull_meV_per_atom": 0, "magnetic_order": "none"}, "notes_on_the_results": {"notes": ["The fit to HSE06's levels misses by more than our check allows. So the figures are only a guide, and aren't counted as this crystal's values.", "The bands are r²SCAN's, corrected by a fit to HSE06's own levels at 59 k-points. Near the edges the fit misses a point that is left out of it by about 35 meV, on average.", "The bands have a gap of 0.02 eV, against a gap of 0.02 eV in r²SCAN with spin–orbit coupling. A narrow gap or an overlap can change much with the method, and these results with it.", "Within 0.3 eV of their top, the valence bands have maxima at a point near k = (0.02, 0.02, 0) (one valley). Here k is in the reciprocal axes of the conventional cell. Near the valence band's top the fit misses one of HSE06's own levels by 25 meV, so a valley there may be only the fit's, and the holes' masses and coefficients may be well off. Valleys with a barrier of under 15 meV between them count as one.", "If the real crystal has a gap, even HSE06 may leave it too narrow or closed, since the structure was relaxed without one, which can move the bonds that set it.", "The undoped crystal's own electrons and holes change the coefficient by 10 μV/K or more up to 10¹⁸ per cm³ at 300 K, up to 10¹⁹ at 600 K and up to 10¹⁹ at 900 K, and the second set's often at heavier doping and lower temperature too. Those values, of which some even have their sign reversed, hang on the gap, and on giving electrons and holes the same relaxation time.", "A null Seebeck coefficient at one doping is where the Fermi level would lie over 0.5 eV beyond the gap, which wasn't calculated.", "The highest power factor is sought among the dopings of 10¹⁷ to 10²¹ per cm³ that give the coefficient the carriers' own sign, and leave the Fermi level within 0.5 eV of the gap. At 900 K it is still rising at one of those limits. At 300 and 900 K its coefficient is under 100 μV/K in size, so the carriers' own conduction of heat would leave a poor thermoelectric.", "The remaining notes are on the crystal's structure and ground state.", "The ground state's bands, in r²SCAN+rVV10, touch or overlap only slightly, and that functional can close a real gap."]}, "run_times": {"this_property": ["r²SCAN single point, 2 runs (8 atoms): 8 s (32 k-points) and 24 s (392 k-points) on 4 vCPUs (AMD EPYC).", "r²SCAN single point with band energies, 2 runs (8 atoms, 200 k-points): 17 s (bands at 90 k-points) and 25 s (bands at 279 k-points) on 16 vCPUs (AMD EPYC).", "r²SCAN single point with band energies, 3 runs (8 atoms, 200 k-points): from 18 s (bands at 27 k-points) to 21 s (bands at 13 k-points) on 4 vCPUs (AMD EPYC), summing to 58 s.", "r²SCAN+SOC single point with band energies, 5 runs (8 atoms, 200 k-points): from 24 s (bands at 5 k-points) to 80 s (bands at 83 k-points) on 16 vCPUs (AMD EPYC), summing to 4.1 min.", "Gaussian-process model of a hybrid's correction to the bands, 5 runs: 1 to 2 s each on 4 vCPUs (AMD EPYC), summing to 9 s.", "HSE06+SOC single point with band energies, 4 runs (8 atoms, 16 k-points, light settings): from 7.8 min (bands at 12 k-points) to 11 min (bands at 18 k-points) on 16 vCPUs (AMD EPYC), summing to 35 min.", "BoltzTraP2, band interpolation and Boltzmann transport (8 atoms, 10 bands, 150 irreducible k-points): 7 s on 4 vCPUs (AMD EPYC).", "BoltzTraP2, band interpolation and search for valleys (8 atoms, 10 bands, 150 irreducible k-points): 6 s on 4 vCPUs (AMD EPYC).", "Together these used 11 vCPU-hours."]}}